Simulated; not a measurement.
{"molecule": "Rh(MeCp)(C4H6)", "what": "The cross section and rate for the ionisation of (butadiene)(methylcyclopentadienyl)rhodium by electrons, with its polarisability, in the gas", "formula": "C10H13Rh", "ligands": {"MeCp": "methylcyclopentadienyl", "C4H6": "butadiene"}, "about": "Each species is calculated as one molecule in vacuum, in its lowest form found. Molecules are chosen to fill series, and some have never been made.", "series": ["The ions of M(MeCp)(C4H6), in the gas", "The ions of Rh(C4H6)X, in the gas", "The ions of Rh(MeCp)L (L neutral), in the gas"], "method": {"structure": "The lowest form found of the neutral, a singlet, from starts that the learned potential OrbMol-v2 proposed. It was relaxed in ωB97X-D3(BJ), in PySCF.", "cross_section": "The binary-encounter-Bethe (BEB) model of Kim and Rudd (Phys. Rev. A 50, 3954), a formula with no fitted constant, on the binding and kinetic energies of Hartree–Fock orbitals from PySCF 2.15.1. Those are in def2-TZVP. The level with the largest share (86%) of the orbital that ωB97X-D3(BJ)'s ion lacks is moved to ωB97M-V's vertical ionisation energy, as is any that lies above that, and the others keep Hartree–Fock's energies, which are often too deep. The rates depend strongly on those levels, so they're rougher than the peak. It's the total over all the ions that a collision gives, but leaves out excitation followed by autoionisation. Orbitals of like energies are listed together. Atoms beyond Ne have that basis uncontracted, and SBKJC core potentials, after Huo and Kim (Chem. Phys. Lett. 319, 576). Ionisation from those cores is left out.", "on_G₀W₀'s_levels": "The same sum, on ωB97X-D3(BJ)'s orbitals in that basis, with their binding energies from PySCF's G₀W₀ (density-fitted, by analytic continuation), and with no level moved. Each estimates a band of the photoelectron spectrum, without spin–orbit coupling, though beyond about 20 eV a real band often breaks up into satellites. Levels that DFT puts deeper than 40 eV only keep DFT's energies, and are marked so. A level's make-up is Löwdin's, in the free atoms' orbitals.", "dipole_and_polarisability": "ωB97M-V without its VV10 term, in PySCF, with all electrons in x2c-TZVPPall and diffuse functions. The polarisability is the electronic part alone, from the dipole in small static fields."}, "checks_against_measurements": ["On 1 measured peak cross section of a transition metal's compound, BEB on Hartree–Fock's levels is off by 0.30 Å² (2.0%), but that is too few to judge. BEB on G₀W₀'s levels is off by 9.7%.", "The rates, and the cross sections away from the peak, aren't checked.", "On 23 measured first photoelectron bands of transition metals' compounds (mostly closed shells), G₀W₀ is off by a mean of 0.25 eV (2.6%) and at most 0.7 eV, which passes the limit of 5% that was set beforehand. Their deeper levels aren't checked.", "On 16 measured polarisabilities (of hydrides, halides, three metallocenes and OsO4), ωB97M-V is off by a mean of 0.31 Å³ (3.6%), which passes the limit of 6% that was set beforehand, as do its trends. It had no case like this one, so this counts as unchecked."], "vertical_ionisation_energy_eV": {"ωB97M-V": 7.19, "PBE0-D3(BJ)": 7.08, "r²SCAN-D4": 7.02, "B2GP-PLYP-D3(BJ)": 7.17}, "Hartree–Fock_orbitals_[binding_eV,kinetic_eV,electrons]": [[7.4, 35.4, 2, "moved to the ionisation energy"], [8.5, 31.4, 2], [10.6, 64.9, 2], [10.8, 48.5, 4], [10.9, 65.2, 2], [11.4, 67.7, 2], [12.0, 32.0, 2], [13.6, 35.4, 2], [14.1, 34.3, 6], [14.3, 30.7, 2], [14.8, 33.9, 2], [15.2, 34.1, 4], [15.8, 27.6, 4], [16.5, 29.9, 2], [18.3, 28.2, 2], [18.8, 32.0, 2], [19.7, 33.7, 4], [20.4, 35.2, 2], [23.3, 35.8, 2], [24.6, 39.1, 2], [26.3, 40.6, 4], [27.7, 38.2, 2], [29.9, 39.8, 2], [32.1, 38.1, 2], [64.3, 64.9, 6], [101.8, 43.3, 2], [305.7, 435.9, 20]], "BEB_cross_section_Å²": {"8 eV": 0.22, "10 eV": 1.06, "12 eV": 2.34, "15 eV": 5.02, "20 eV": 10.7, "30 eV": 19.4, "50 eV": 26.7, "70 eV": 28.2, "100 eV": 27.6, "200 eV": 22.1, "500 eV": 13.0, "1000 eV": 7.93}, "its_peak": {"eV": 75, "Å²": 28.3}, "BEB_rate_coefficient_for_Maxwellian_electrons_m³_per_s": {"kT = 2 eV": {"value": 1.4e-15, "with_the_methods'_highest_and_lowest_ionisation_energies": [1.4e-15, 1.5e-15]}, "kT = 3 eV": {"value": 8.1e-15, "with_the_methods'_highest_and_lowest_ionisation_energies": [8.1e-15, 8.4e-15]}, "kT = 5 eV": {"value": 4.3e-14, "with_the_methods'_highest_and_lowest_ionisation_energies": [4.3e-14, 4.4e-14]}, "kT = 10 eV": {"value": 2e-13, "with_the_methods'_highest_and_lowest_ionisation_energies": [2e-13, 2e-13]}}, "on_G₀W₀'s_levels": {"G₀W₀_levels_[binding_eV,kinetic_eV,electrons,make-up]": [[7.2, 41.5, 2, "73% C 2p, 21% Rh 4d"], [8.1, 68.0, 2, "82% Rh 4d"], [8.2, 36.0, 2, "84% C 2p"], [8.7, 65.2, 4, "78% Rh 4d"], [10.0, 46.9, 2, "57% C 2p, 37% Rh 4d"], [10.3, 45.3, 2, "61% C 2p, 29% Rh 4d"], [11.2, 31.8, 2, "82% C 2p"], [12.5, 36.1, 2, "71% C 2p, 26% H 1s"], [12.8, 35.1, 6, "72% C 2p, 22% H 1s"], [13.3, 32.2, 4, "74% C 2p, 22% H 1s"], [13.8, 35.5, 4, "65% C 2p, 23% H 1s"], [14.6, 28.7, 4, "68% C 2p, 26% H 1s"], [14.9, 28.7, 2, "71% C 2p"], [16.5, 29.1, 2, "64% C 2p, 25% H 1s"], [16.8, 32.5, 2, "58% C 2p, 21% H 1s"], [17.5, 33.9, 4, "42% C 2p, 30% H 1s"], [18.0, 35.8, 2, "51% C 2p, 24% C 2s"], [20.3, 36.7, 2, "39% C 2s, 32% C 2p"], [21.3, 40.0, 2, "46% C 2s, 29% C 2p"], [22.4, 41.5, 4, "55% C 2s, 25% C 2p"], [23.8, 38.9, 2, "57% C 2s, 23% C 2p"], [25.4, 40.6, 2, "66% C 2s"], [26.9, 38.7, 2, "62% C 2s, 24% C 2p"], [56.1, 65.4, 4, "99% Rh 4p", "DFT's"], [57.0, 64.7, 2, "97% Rh 4p", "DFT's"], [89.8, 43.9, 2, "95% Rh 4s", "DFT's"], [279.8, 435.5, 20, "99% C 1s", "DFT's"]], "BEB_cross_section_Å²": {"8 eV": 0.201, "10 eV": 1.59, "12 eV": 3.58, "15 eV": 7.42, "20 eV": 14.5, "30 eV": 24.5, "50 eV": 32.2, "70 eV": 33.6, "100 eV": 32.5, "200 eV": 25.6, "500 eV": 15.0, "1000 eV": 9.08}, "its_peak": {"eV": 71, "Å²": 33.7}, "BEB_rate_coefficient_for_Maxwellian_electrons_m³_per_s": {"kT = 2 eV": 2e-15, "kT = 3 eV": 1.2e-14, "kT = 5 eV": 5.9e-14, "kT = 10 eV": 2.6e-13}, "agreement": "Its first level, at 7.17 eV, is within 1% of ωB97M-V's vertical ionisation energy without its spin–orbit shift. Its peak is 19% above that on Hartree–Fock's levels, and its rate at kT = 3 eV is 42% above theirs."}, "in_ωB97M-V": {"dipole_moment_D": 0.93, "mean_polarisability_Å³": 21.6}, "atoms_in_ωB97X-D3(BJ)_Å": "Rh 0.000 0.000 0.000; C -0.553 -0.885 2.006; C 0.215 -1.813 1.225; C -0.222 -3.189 0.813; C 1.511 -1.237 1.007; C 1.503 0.067 1.595; C 0.238 0.272 2.235; H -1.573 -1.049 2.353; H 0.297 -3.509 -0.102; H -1.305 -3.219 0.622; H 0.002 -3.920 1.607; H 2.345 -1.714 0.494; H 2.334 0.771 1.591; H -0.061 1.161 2.789; C -0.856 -0.728 -1.789; C -1.570 0.419 -1.314; C -0.795 1.601 -1.088; C 0.606 1.504 -1.362; H -0.150 -0.637 -2.620; H -1.380 -1.689 -1.753; H -2.610 0.373 -0.978; H -1.241 2.459 -0.577; H 0.960 1.053 -2.295; H 1.242 2.315 -0.991", "run_times": ["ωB97X-D3(BJ) relaxations of a neutral species, with its vibrations, and its single points in four functionals and with spin–orbit coupling, and its ions at that structure, its Hartree–Fock orbitals and its dipole in small fields, in PySCF (24 atoms): 1,322 s on 16 vCPUs (AMD EPYC).", "ωB97X-D3(BJ) single points of a neutral and its cation, with the neutral's Hartree–Fock orbitals and G0W0 levels, in PySCF (24 atoms): 194 s on 16 vCPUs (Intel Xeon)."]}